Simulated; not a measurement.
{"formula": "Pb2Cu(OH)4Cl2", "space_group": "P4mm", "property": "surface energy and band edges", "of": {"face": "(2 1 1)", "terminations": ["half a plane of Cl, with O at 0.43 Å beneath it as cut", "half a plane of Cl, with H at 0.17 Å beneath it as cut"]}, "method": {"name": "r²SCAN+rVV10 on a slab", "program": "dft"}, "notes": ["The cut leaves half of one plane on each side, and a face that ends in a whole plane can have very different values.", "The cut breaks 7.6 Pb–Cl (3.19 to 3.36 Å), 5.1 Pb–O (2.45 Å), 2.5 Cu–O (1.97 Å) and 0.6 Cu–Cl (2.52 Å) bonds per nm², besides 2.5 H–Cl (2.34 Å) and 0.6 Cu–Cl (2.94 Å) contacts, for the two new faces together.", "The slab's two sides differ, so its energy and stress are their means, and any pair of numbers is in the order of the terminations.", "The slab is bare and stoichiometric. A learned potential (PET-OMat) chose its cut.", "The values leave out spin–orbit coupling.", "The remaining notes are on the crystal's structure and ground state.", "r²SCAN binds monovalent Cu in oxides too weakly against divalent Cu and the metal, by about 0.1 eV for each Cu atom in our test against measurement. So it makes Cu₂O unstable against CuO and Cu, though the real one is stable. r²SCAN binds monovalent Cu in halides too weakly against divalent Cu and the metal, by 0.3 to 0.5 eV for each Cu atom in our tests against measurement. So it makes the real CuCl, CuBr and CuI unstable, and halides with less Cu too stable.", "Without a U, the gap in r²SCAN+rVV10 of a compound with moments on an open d shell can be several times too narrow.", "r²SCAN+rVV10 can choose the wrong magnetic order, or give one to a crystal that really has none."], "caution": "Some of these results are doubtful; see the notes after them.", "values": {"mean_surface_energy_J_per_m2": null, "ionisation_energy_eV": null, "electron_affinity_eV": null}, "structure": {"cell": {"a": 5.838, "c": 5.455}, "sites": [["Pb", "2c", 0.5, 0, 0], ["Cu", "1a", 0, 0, 0.3008], ["O", "4d", 0.235, 0.235, 0.2415], ["H", "4d", 0.3, 0.3, 0.3902], ["Cl", "1a", 0, 0, 0.7623], ["Cl", "1b", 0.5, 0.5, 0.6938]], "relaxed_in": "r²SCAN+rVV10", "starting_structure": "a measured one from the Crystallography Open Database", "slab": {"atoms": 208, "thickness_A": 18.8, "surface_cell": {"a": 7.99, "b": 19.79, "gamma": 86.9}}}, "ground_state": {"method": "r²SCAN+rVV10", "program": "dft", "energy_above_hull_meV_per_atom": 5, "magnetic_order": "antiferromagnetic"}, "notes_on_the_results": {"notes": ["As cut, the slab has an electric field inside, from a polar cut or from charge that passes between its sides, and it wasn't relaxed. Another termination of this face needn't have one. Such a field tilts a slab's levels, and makes its energy depend on its thickness. So its figures are unreliable, and none is given as a value."], "on_the_method": {"known_error": "None applies, since it gives no value."}}, "run_times": {"this_property": ["The learned potential PET-OMat, first guess at the structure, which DFT may not use (26 atoms): 16 s on 4 vCPUs (AMD EPYC).", "The learned potential PET-OMat, screening and relaxations of candidate slabs, 10 runs: from 9 s (at most 96 atoms) to 4.9 min (at most 200 atoms, 7 faces) on 16 vCPUs, summing to 22 min.", "r²SCAN+rVV10 single point, 28 runs (spin-polarised): from 10 s (26 atoms, 45 k-points) to 7.8 min (208 atoms, 6 k-points, cell with vacuum) on 16 vCPUs, summing to 60 min.", "r²SCAN+rVV10 single point, 2 runs (26 atoms, spin-polarised): 22 s (40 k-points) and 30 s (36 k-points) on 4 vCPUs.", "r²SCAN+rVV10 single point, 4 runs (208 atoms, spin-polarised, cell with vacuum): from 5.6 min (25 k-points) to 29 min (21 k-points) on 32 vCPUs, summing to 57 min.", "r²SCAN+rVV10 relaxation in a fixed cell, 2 runs (4 k-points, spin-polarised, cell with vacuum, 7 steps): 2.7 min (130 atoms) and 5.4 min (208 atoms) on 16 vCPUs (AMD EPYC).", "r²SCAN+rVV10 single point with band energies (208 atoms, 4 k-points, bands at 10 k-points, spin-polarised, cell with vacuum): 6.8 min on 16 vCPUs (AMD EPYC).", "r²SCAN+rVV10 single point with band energies (26 atoms, 3×3×3 k-mesh, bands at 1 k-point, spin-polarised): 19 s on 4 vCPUs (Intel Xeon).", "HSE06 single point with band energies (26 atoms, 3×3×3 k-mesh, bands at 3 k-points, spin-polarised): 52 s on 16 vCPUs (AMD EPYC).", "HSE06 single point (130 atoms, 2 k-points, spin-polarised, cell with vacuum): 6.9 min on 16 vCPUs (AMD EPYC).", "Together these used 59 vCPU-hours.", "These runs were for 10 cuts of its faces together."]}}